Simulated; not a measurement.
{"formula": "CsSiTe3", "space_group": "Cc", "property": "band gap", "method": {"name": "HSE06, without phonons or spin–orbit coupling, but for the values that name the coupling", "program": "dft", "known_error": "In our tests on 150 semiconductors to which it gave 1 to 4 eV, HSE06 missed the measured gap by 0.3 eV on average, and was up to about 1 eV too narrow in ionic ones."}, "notes": ["The change that spin–orbit coupling makes to the gap is from HSE06 made self-consistent with it.", "In our tests on 16 gaps under 4 eV, HSE06 with the coupling was 0.2 eV narrower than measured on average, and it can be 1 eV narrower in an ionic crystal."], "structure": {"cell": {"a": 8.299, "b": 14.002, "c": 13.377, "beta": 101.33}, "sites": [["Cs", "4a", 0, 0.0959, 0], ["Cs", "4a", 0.1007, 0.2513, 0.2678], ["Si", "4a", 0.0951, 0.4215, 0.7146], ["Si", "4a", 0.4532, 0.0553, 0.4697], ["Te", "4a", 0.1515, 0.266, 0.808], ["Te", "4a", 0.239, 0.3669, 0.0001], ["Te", "4a", 0.2545, 0.1512, 0.5376], ["Te", "4a", 0.3408, 0.477, 0.2209], ["Te", "4a", 0.3575, 0.005, 0.2823], ["Te", "4a", 0.4852, 0.118, 0.0296]], "relaxed_in": "r²SCAN+rVV10", "starting_structure": "a calculated one from the Materials Project"}, "values": {"band_gap_eV": 1.8, "gap_type": "direct", "valence_top_at": "Γ", "conduction_bottom_at": "Γ", "least_direct_gap_eV": 1.8, "band_gap_with_spin_orbit_eV": 1.66, "least_direct_gap_with_spin_orbit_eV": 1.66}, "ground_state": {"method": "r²SCAN+rVV10", "program": "dft", "energy_above_hull_meV_per_atom": 0, "band_gap_eV": 1.41, "band_gap_with_spin_orbit_eV": 1.28, "magnetic_order": "none"}, "run_times": {"this_property": ["HSE06 single point with band energies (20 atoms, 18 k-points, bands at 5 k-points): 69 s on 32 vCPUs (AMD EPYC).", "HSE06 single point with band energies (20 atoms, 9 k-points, bands at 1 k-point): 55 s on 16 vCPUs (AMD EPYC).", "HSE06+SOC single point with band energies (20 atoms, 9 k-points, bands at 1 k-point): 4.8 min on 32 vCPUs (AMD EPYC).", "Together these used 3.4 vCPU-hours."]}}